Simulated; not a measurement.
{"material": "amorphous Hf₅₉La₂₂Ti₁₉ oxide", "nominal_atomic_percent": {"Hf": 20.42, "La": 7.61, "O": 65.4, "Ti": 6.57}, "how_its_cells_were_made": "The learned potential PET-MAD-S 1.6 cooled 6 melts of about 101 atoms (starting temperature 4300 to 4500 K) at 96 to 98 K/ps, with its pressure corrected to DFT's, to 45% of their starting temperature, and then to 300 K in a few ps. VASP, in r²SCAN+rVV10 without spin, then relaxed each glass's atoms and volume at 0 K. Springs kept the hot anions from pairing. So fast a quench leaves more disorder than a real glass has, and the composition may really crystallise or unmix.", "cell": "Number 4 of 6. One cell's values scatter about the glass's.", "atoms_in_the_cell": {"Hf": 21, "La": 8, "O": 68, "Ti": 7}, "structure": {"method": "A learned potential's quench, last relaxed in r²SCAN+rVV10 by our DFT code.", "cubic_cell_side_angstrom": 11.058, "positions_angstrom": {"Hf": [[1.84, 9.91, 1.4], [7.89, 10.59, 5.34], [2.64, 1.48, 8.64], [4.95, 0.41, 3.13], [11.04, 10.64, 6.65], [0.58, 3.93, 7.74], [8.38, 11.03, 8.67], [2.98, 4.43, 10.71], [2.71, 1.8, 5.44], [0.97, 7.14, 5.69], [9.49, 6.82, 8.68], [3.19, 9.56, 6.06], [7.56, 8.34, 10.9], [4.58, 3.94, 3.07], [8.33, 2.86, 2.11], [2.34, 6.6, 2.25], [8.31, 3.69, 9.32], [5.98, 5.57, 10.66], [10.68, 1.02, 3.4], [8.04, 10.69, 1.85], [10.63, 9.3, 10.37]], "La": [[10.92, 4.34, 4.24], [5.15, 3.72, 7.53], [6.26, 8.03, 3.14], [9.71, 6.88, 1.97], [6.32, 7.88, 7.53], [2.56, 7.24, 9.17], [10.82, 1.78, 10.86], [5.25, 1.85, 11.03]], "O": [[10.0, 4.82, 8.77], [8.88, 4.7, 2.81], [10.54, 7.36, 6.98], [8.76, 10.25, 10.82], [8.02, 6.77, 4.0], [6.56, 3.66, 2.83], [0.33, 7.82, 9.26], [9.0, 1.77, 9.34], [9.4, 2.44, 3.97], [6.87, 10.49, 7.26], [2.4, 6.25, 0.26], [2.58, 6.17, 4.33], [8.29, 8.72, 1.91], [9.41, 7.46, 10.71], [10.23, 3.22, 6.42], [7.49, 3.04, 7.53], [4.37, 9.46, 7.69], [6.29, 9.68, 0.86], [0.58, 5.81, 2.39], [2.41, 2.91, 7.05], [0.92, 10.8, 10.75], [9.14, 0.69, 6.71], [3.82, 2.96, 9.38], [4.56, 8.33, 4.98], [5.08, 5.91, 6.66], [4.02, 10.35, 1.83], [4.06, 2.04, 2.32], [7.85, 4.27, 5.34], [7.6, 5.88, 9.38], [8.24, 6.67, 6.95], [1.74, 4.9, 9.14], [0.14, 2.88, 2.08], [6.74, 1.27, 1.84], [3.96, 0.29, 9.66], [8.72, 3.48, 0.28], [4.5, 1.33, 7.3], [8.14, 8.68, 8.87], [3.73, 0.07, 4.73], [2.15, 0.12, 7.1], [2.91, 8.97, 10.9], [10.39, 10.43, 8.58], [2.13, 2.59, 0.24], [9.19, 10.74, 3.65], [5.61, 7.91, 10.13], [5.34, 5.72, 3.92], [6.59, 10.38, 3.56], [6.37, 3.66, 9.83], [9.41, 1.11, 1.62], [4.28, 3.02, 4.86], [2.79, 4.36, 2.15], [4.42, 7.5, 1.64], [6.55, 0.52, 9.51], [7.05, 6.64, 0.98], [4.35, 5.58, 9.49], [2.07, 8.48, 2.78], [9.6, 9.43, 5.86], [4.86, 4.31, 0.79], [7.22, 1.45, 5.17], [0.99, 5.22, 6.25], [0.76, 2.15, 8.79], [10.46, 6.95, 4.45], [2.85, 7.48, 6.64], [1.23, 9.21, 5.76], [0.08, 8.91, 1.21], [1.39, 0.63, 2.33], [7.31, 8.61, 5.44], [0.55, 0.82, 5.17], [1.72, 2.78, 4.05]], "Ti": [[4.6, 8.84, 0.48], [5.25, 0.0, 8.26], [1.94, 2.6, 2.11], [9.01, 7.62, 5.59], [4.08, 6.61, 5.32], [7.36, 5.07, 3.91], [8.46, 2.54, 6.01]]}}, "density": {"method": "The volume that VASP's r²SCAN+rVV10 gave after the learned potential's quench.", "known_error": "It was 4% from the measured density (root mean square) in 45 oxide glasses and dense films.", "g_per_cm3": 7.72}, "thermal_conductivity": {"method": "Calculated by the harmonic theory of Allen and Feldman, in r²SCAN+rVV10 without spin, by our plane-wave PAW DFT code. That relaxed the cell's atoms again at its volume, to 0.003 eV/Å, and found its force constants by perturbation theory, at 500 eV and Γ. They were interpolated to 4×4×4 wavevectors, with the long-ranged forces of the Born charges. A mode's diffusivity sums its couplings to the others by the heat flux, and we gave that sum's delta function a Gaussian's standard deviation of 1.1 meV, which is four spacings of the lower half of the modes. The modes have Bose–Einstein statistics, and the structure is frozen at every temperature. Anharmonicity, the long free paths of sound waves, any electrons' heat and a film's interfaces are left out.", "known_error": "It usually reads low, and it failed its check on films. For about 55 bulk oxide glasses at room temperature, it gave a median 0.8 of the measured value, and 0.65 to 1.1 for eight in ten. About a quarter of those were measured as diffusivities, which we multiplied by our own heat capacities. For 19 oxide and nitride films the median was 0.8 too, but that range was 0.5 to 1.6, and it predicted the changes between one laboratory's films no better than assuming none. In–Zn and In–Ga–Zn oxides read 0.45 to 0.75, and no oxide of Hf or Zr could be checked. Other temperatures are nearly unchecked, and the cold values can be much lower still, as Si₃N₄'s was at 100 K.", "at_300_k_w_per_m_k": 0.802, "along_x_y_and_z_at_300_k_w_per_m_k": [0.846, 0.786, 0.772], "by_temperature_w_per_m_k": {"100 K": 0.39, "150 K": 0.542, "200 K": 0.657, "250 K": 0.741, "300 K": 0.802, "400 K": 0.877, "500 K": 0.919, "600 K": 0.944}}, "dielectric_response": {"method": "Perturbation theory in r²SCAN+rVV10 by our DFT code, on a shifted 2×2×2 mesh, with the ions' part from the harmonic modes at Γ. One soft mode can dominate that part in a cell.", "known_error": "These weren't themselves checked against measurements. In 356 oxide cells both constants were a median 2% above those of a method in VASP, whose static constant erred by about 25% against measured oxides. That one was 1.6 to 1.8 times too high for five of nine films with much La or Zr, and only 0.4 to 0.6 of the four highest measured constants, those of Nb₂O₅, SrTa₂O₆, LaLuO₃ and a bismuth borate.", "electronic_dielectric_constant": 4.47, "static_dielectric_constant": 21.5, "mean_born_charges_e": {"Hf": 5.01, "La": 4.31, "O": -2.53, "Ti": 4.6}}, "run_times": ["r²SCAN+rVV10 relaxation, perturbation theory with a field and Allen–Feldman sums in our DFT code (104 atoms): 816 s on 16 vCPUs (AMD EPYC)."]}